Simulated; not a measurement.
{"formula": "Hf2AgN", "space_group": "Cmcm", "property": "Bader charges", "method": {"name": "r²SCAN, with Bader's analysis of the density", "program": "our DFT code", "known_error": "In our tests on over 100 crystals, our DFT code's and VASP's mean charges of an element differed by 0.01 e in the median, and by about 0.3 e at most, in perchlorates, where our DFT code's match a calculation with all the electrons."}, "notes": ["Sites are numbered by element in the order of the structure's list, and are given only where an element's atoms differ by 0.05 e or more.", "A Bader charge is not an oxidation state: in a salt it's usually smaller, and in an alloy it also counts how the atoms share the space.", "Our own script averages the atoms' charges, and gives any maximum of the density on a bond between two like atoms of a non-metal or metalloid to those atoms.", "Electrons between the atoms, as in an electride, count as an atom's unless the density has a maximum there.", "The values leave out spin–orbit coupling."], "structure": {"cell": {"a": 3.208, "b": 17.282, "c": 4.516}, "sites": [["Hf", "4c", 0, 0.111, 0.25], ["Hf", "4c", 0, 0.289, 0.25], ["Ag", "4c", 0, 0.456, 0.25], ["N", "4c", 0, 0.6987, 0.25]], "relaxed_in": "r²SCAN", "starting_structure": "a calculated one from the Alexandria database"}, "values": {"mean_charges_e": {"Hf": 1.54, "Ag": -1.06, "N": -2.03}, "charges_of_unlike_sites_e": {"Hf1": 1.61, "Hf2": 1.48}, "mean_basin_volumes_Å3": {"Hf": 14.4, "Ag": 22.1, "N": 11.7}}, "ground_state": {"method": "r²SCAN", "program": "our DFT code", "energy_above_hull_meV_per_atom": 28, "magnetic_order": "none"}, "run_times": {"this_property": ["Our DFT code, r²SCAN single point with Bader charges (8 atoms, 825 k-points): 41 s on 4 vCPUs (AMD EPYC)."]}}